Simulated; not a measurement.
{"formula": "CaAuF5", "space_group": "P-1", "property": "elastic stiffness", "method": {"name": "r²SCAN, from the stresses under strains of about 1% with the atoms relaxed, at 0 K", "program": "dft", "known_error": "In our tests of r²SCAN on semiconductors and insulators without moments, the bulk modulus was typically 6% from the measured one (167 crystals), and the shear modulus 4%, mostly too high (57)."}, "notes": ["The constants are the independent ones, in Voigt's notation, with x along a and y in the plane of a and b.", "The first three moduli are a polycrystal's, as Hill's means of Reuss's and Voigt's bounds, and they give the sound speeds and the Debye temperature. The hydrostatic bulk modulus is a single crystal's, in the limit of zero pressure. The minimum conductivity is Cahill's estimate of what vibrations alone would carry in the same solid fully disordered, at high temperature, and isn't the crystal's.", "An elastically stable crystal can still have unstable vibrations.", "The values leave out spin–orbit coupling.", "The remaining notes are on the crystal's structure and ground state.", "In our tests on compounds of Rh, Ir, Pd, Pt or Au with oxygen or a halogen, the gap in r²SCAN was typically 30 to 50% narrower than HSE06's, which may itself be too wide.", "With spin–orbit coupling a gap in r²SCAN is usually too narrow, so it needn't be nearer the real one than the gap without."], "caution": "Some of these results are doubtful; see the notes after them.", "structure": {"cell": {"a": 4.29, "b": 5.083, "c": 5.957, "alpha": 93.4, "beta": 101.71, "gamma": 109.5}, "sites": [["Ca", "1a", 0, 0, 0], ["Au", "1g", 0, 0.5, 0.5], ["F", "1d", 0.5, 0, 0], ["F", "2i", 0.1045, 0.3839, 0.7992], ["F", "2i", 0.2023, 0.2574, 0.3706]], "relaxed_in": "r²SCAN", "starting_structure": "a calculated one, made by putting other elements into a structure from the Materials Project or the Crystallography Open Database and relaxing it with the learned potential PET-OMat"}, "values": {"bulk_modulus_GPa": 22.6, "shear_modulus_GPa": 12.1, "young_modulus_GPa": 30.9, "poisson_ratio": 0.27, "elastically_stable": true, "elastic_constants_GPa": {"C11": 119, "C12": 1.5, "C13": 11.0, "C22": 22.1, "C23": 18.8, "C33": 46.0, "C44": 22.3, "C55": 14.1, "C66": 4.6, "C14": 6.0, "C15": -3.5, "C16": 0.5, "C24": -6.0, "C25": 1.0, "C26": 0.1, "C34": 1.3, "C35": -10.9, "C36": -0.9, "C45": -10.2, "C46": 1.8, "C56": 2.4}, "density_g_per_cm3": 4.64, "hydrostatic_bulk_modulus_GPa": 17.4, "bulk_modulus_bounds_GPa": [17.4, 27.8], "shear_modulus_bounds_GPa": [5.7, 18.6], "universal_anisotropy_index": 12, "bulk_over_shear_modulus": 1.86, "young_moduli_along_x_y_z_GPa": [115, 11.6, 18.8], "linear_compressibilities_along_x_y_z_per_TPa": [6.89, 44.4, 6.33], "longitudinal_sound_speed_km_per_s": 2.89, "transverse_sound_speed_km_per_s": 1.62, "mean_sound_speed_km_per_s": 1.8, "debye_temperature_K": 209, "minimum_lattice_thermal_conductivity_W_per_m_K": 0.52}, "ground_state": {"method": "r²SCAN", "program": "dft", "energy_above_hull_meV_per_atom": 68, "magnetic_order": "none"}, "notes_on_the_results": {"notes": ["The crystal is so anisotropic that its polycrystal's moduli are only a rough guide."]}, "run_times": {"this_property": ["r²SCAN relaxation in a fixed cell for the elastic constants, 13 runs (7 atoms, 168 k-points): from 8 s (3 steps) to 13 s (5 steps) on 16 vCPUs (AMD EPYC), summing to 2.1 min."]}}